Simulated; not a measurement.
{"formula": "Zn8Al", "space_group": "I4/mmm", "property": "Bader charges", "method": {"name": "r²SCAN, with Bader's analysis of the density", "program": "our DFT code", "known_error": "In our tests on over 100 crystals, our DFT code's and VASP's mean charges of an element differed by 0.01 e in the median, and by about 0.3 e at most, in perchlorates, where our DFT code's match a calculation with all the electrons."}, "notes": ["Sites are numbered by element in the order of the structure's list, and are given only where an element's atoms differ by 0.05 e or more.", "A Bader charge is not an oxidation state: in a salt it's usually smaller, and in an alloy it also counts how the atoms share the space.", "Our own script averages the atoms' charges, and gives any maximum of the density on a bond between two like atoms of a non-metal or metalloid to those atoms.", "Electrons between the atoms, as in an electride, count as an atom's unless the density has a maximum there."], "values": {"mean_charges_e": {"Zn": -0.09, "Al": 0.75}, "charges_of_unlike_sites_e": {"Zn1": -0.12, "Zn2": -0.06}, "mean_basin_volumes_Å3": {"Zn": 14.8, "Al": 12.5}}, "structure": {"cell": {"a": 8.231, "c": 3.875}, "sites": [["Zn", "8h", 0.3324, 0.3324, 0], ["Zn", "8i", 0.3343, 0, 0], ["Al", "2a", 0, 0, 0]], "relaxed_in": "r²SCAN", "starting_structure": "a calculated one from the Alexandria database"}, "ground_state": {"method": "r²SCAN", "program": "our DFT code", "energy_above_hull_meV_per_atom": 34, "magnetic_order": "none"}, "run_times": {"this_property": ["Our DFT code, r²SCAN single point with Bader charges (9 atoms, 648 k-points): 24 s on 4 vCPUs (AMD EPYC)."]}}